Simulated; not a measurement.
{"formula": "Gd2PuO6", "space_group": "Immm", "property": "electric field gradients and quadrupole couplings", "method": {"name": "r²SCAN+U (U = 1 eV on Pu)", "program": "dft", "known_error": "In our tests on 74 crystals, none a known magnet or with a U, 83 quadrupole couplings lay typically 10% from the measured ones, but small ones can be far off, and in four salts with nearly degenerate d orbitals Fe's Mössbauer splittings were mostly 1.6 to 3 times too large."}, "notes": ["The gradients are for atoms at rest. Vzz is the tensor's principal value of largest size. A coupling is the size of eQVzz/h, for the isotope's tabulated quadrupole moment Q (Stone, IAEA, INDC(NDS)-0833, 2021). A site's number counts its element's sites in the structure's order.", "Spin–orbit coupling is left out, which can move the gradients at and beside Gd and Pu. In our tests it moved some heavy elements' by next to nothing, and Bi's in Bi₂Se₃ by over half.", "The gradient at Gd is less sure than the known error says: in our tests on three metals, Gd's was 0.4 to 1.6 times the measured one.", "The gradients are those of the magnetic state, whose order, uneven filling of the orbitals or slight distortion can give a site a gradient or an asymmetry that the structure's symmetry forbids. Where it makes a site's atoms differ, the largest is given. An NQR line leaves out the hyperfine field of that order, which would split it.", "The remaining notes are on the crystal's structure and ground state.", "The ground state's two gaps alone don't show whether spin–orbit coupling has inverted the bands.", "With spin–orbit coupling a gap in r²SCAN+U is usually too narrow, unless the bands are inverted, so it needn't be nearer the real one than the gap without.", "r²SCAN+U can choose the wrong magnetic order, or give one to a crystal that really has none."], "caution": "Some of these results are doubtful; see the notes after them.", "structure": {"cell": {"a": 3.896, "b": 5.386, "c": 11.05}, "sites": [["Gd", "4i", 0, 0, 0.3366], ["Pu", "2a", 0, 0, 0], ["O", "4h", 0, 0.271, 0.5], ["O", "8l", 0, 0.2402, 0.154]], "relaxed_in": "r²SCAN+U (U = 1 eV on Pu)", "starting_structure": "a calculated one, made by putting other elements into a structure from the Materials Project or the Crystallography Open Database and relaxing it with the learned potential PET-OMat"}, "values": {"sites": {"Gd": {"Vzz_1e21_V_per_m2": 5.46, "asymmetry": 0.36, "isotope": "155Gd", "quadrupole_coupling_size_MHz": 168, "highest_NQR_line_MHz": 85.7}, "Pu": {"Vzz_1e21_V_per_m2": null}, "O1": {"Vzz_1e21_V_per_m2": -3.44, "asymmetry": 0.89, "Vzz_axis": "along c", "isotope": "17O", "quadrupole_coupling_size_MHz": 2.13, "highest_NQR_line_MHz": 0.574}, "O2": {"Vzz_1e21_V_per_m2": 5.11, "asymmetry": 0.39, "Vzz_axis": "towards a neighbouring Pu", "isotope": "17O", "quadrupole_coupling_size_MHz": 3.16, "highest_NQR_line_MHz": 0.922}}}, "ground_state": {"method": "r²SCAN+U", "program": "dft", "energy_above_hull_meV_per_atom": 52, "magnetic_order": "ferromagnetic"}, "notes_on_the_results": {"notes": ["In 10²¹ V/m², Vzz comes out as −14.6 (asymmetry 0.13) at Pu. That isn't given as a value, since the f shell may be partly filled, and this calculation can't be relied on for which of its orbitals are filled.", "By Löwdin's projections, O1's p orbital along the axis of Vzz holds 1.66 electrons, and the two across it 1.57 each on average; O2's p orbital along the axis of Vzz holds 1.51 electrons, and the two across it 1.65 each on average. These counts move charge from anions to cations, so they compare only between sites with like neighbours, and to about 0.03 electron. In our tests an imbalance of under 0.2 electron followed the gradient poorly.", "Where the asymmetry is near 1, Vzz's sign and axis say little.", "The remaining notes are on the crystal's structure and ground state.", "Another structure of this formula, one built by analogy with a form of Ce₂ThO₆, in space group P-3m1, lies 21 meV per atom below the crystal.", "The ground state's moments on plutonium are the spins alone, without the orbital moments that spin–orbit coupling brings. The real moments on plutonium, and their order, may be quite different, or they may vanish.", "The gap depends on the magnetic order: on the k-points of the final runs in r²SCAN+U, an order with opposed spins at +2.8 meV per Gd or Pu atom has a gap about 0.5 eV wider than the given order's.", "The electrons with a U may settle in several states, and this is the lowest that a search found in this cell."]}, "run_times": {"this_property": ["r²SCAN+U single point with electric field gradients (9 atoms, 480 k-points, spin-polarised): 1.7 min on 4 vCPUs (Intel Xeon).", "r²SCAN+U single point (9 atoms, 480 k-points, spin-polarised): 2.4 min on 4 vCPUs (Intel Xeon).", "Together these used 16 vCPU-minutes."]}}